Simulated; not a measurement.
{"formula": "OsSbTe", "space_group": "P2_1/c", "property": "Seebeck coefficient against doping and temperature", "of": {"carriers": "electrons"}, "method": {"name": "Boltzmann equation at a constant relaxation time, on HSE06's bands with spin–orbit coupling, as our own script fitted them to its levels and r²SCAN's", "program": "The DFT code and BoltzTraP2 26.3.1", "known_error": "In our tests on 16 doped crystals with gaps under 1 eV in r²SCAN, it missed 66 measured coefficients by 20 μV/K in the median, and nine in ten by under 70."}, "notes": ["BoltzTraP2 interpolated the bands from 322 k-points that symmetry leaves distinct, and misses further points near the edges by about 1 meV.", "Each mass is that of one parabolic band with as many electrons and the same conductivity or Seebeck coefficient.", "The values without an axis are for grains of all orientations side by side. In so low a symmetry the axes are the conductivity's principal ones, which are found anew at each doping and temperature.", "While one sign of carrier conducts, the coefficient depends on how the relaxation time changes with energy, and not on its length. The second set of values has scattering in proportion to the density of states, which in doped crystals missed measurements by more, nearly always falling short, and sometimes had the wrong sign.", "Doping only moves the Fermi level in the static crystal's bands, which is crude at 10²¹ per cm³. Phonon drag and polarons are left out, and whether the crystal can be so doped or so heated isn't calculated."], "caution": "Some of these results are doubtful; see the notes after them.", "structure": {"cell": {"a": 6.663, "b": 6.564, "c": 6.734, "beta": 113.63}, "sites": [["Os", "4e", 0.2238, 0.0009, 0.2051], ["Sb", "4e", 0.3598, 0.1391, 0.6154], ["Te", "4e", 0.1534, 0.6345, 0.318]], "relaxed_in": "r²SCAN", "starting_structure": "a calculated one from the Materials Project"}, "values": {"net_doping_per_cm3": [1e+18, 1e+19, 1e+20, 1e+21], "seebeck_coefficient_microvolt_per_K": {"300 K": [-541, -345, -167, -82], "600 K": [-670, -473, -284, -143], "900 K": [-731, -550, -356, -182]}, "seebeck_coefficient_with_scattering_by_density_of_states_microvolt_per_K": {"300 K": [-474, -279, -105, -2], "600 K": [-575, -378, -188, -53], "900 K": [-637, -450, -257, -104]}, "seebeck_coefficient_by_axis_microvolt_per_K": {"best conducting": {"300 K": [-543, -347, -170, -86], "600 K": [-676, -478, -289, -146], "900 K": [-739, -553, -358, -181]}, "second": {"300 K": [-538, -341, -161, -88], "600 K": [-673, -476, -287, -146], "900 K": [-723, -551, -356, -181]}, "third": {"300 K": [-543, -346, -167, -64], "600 K": [-657, -460, -270, -134], "900 K": [-722, -542, -349, -186]}}, "conductivity_over_relaxation_time_1e18_per_ohm_m_s": {"300 K": [0.018, 0.18, 1.7, 13], "600 K": [0.015, 0.15, 1.4, 12], "900 K": [0.013, 0.13, 1.2, 11]}, "conductivity_over_relaxation_time_by_axis_1e18_per_ohm_m_s": {"best conducting": {"300 K": [0.027, 0.27, 2.5, 20], "600 K": [0.022, 0.22, 2.2, 19], "900 K": [0.019, 0.19, 1.9, 17]}, "second": {"300 K": [0.015, 0.15, 1.3, 9.8], "600 K": [0.011, 0.11, 1.1, 9.4], "900 K": [0.01, 0.098, 0.96, 8.7]}, "third": {"300 K": [0.014, 0.14, 1.3, 8.3], "600 K": [0.011, 0.11, 1.1, 7.7], "900 K": [0.0091, 0.089, 0.87, 7.4]}}, "undoped_seebeck_coefficient_microvolt_per_K": {"900 K": 125}, "undoped_seebeck_coefficient_with_scattering_by_density_of_states_microvolt_per_K": {"900 K": -41}, "undoped_seebeck_coefficient_by_axis_microvolt_per_K": {"best conducting": {"900 K": -58}, "second": {"900 K": 331}, "third": {"900 K": 157}}, "undoped_conductivity_over_relaxation_time_1e18_per_ohm_m_s": {"900 K": 0.0024}, "undoped_conductivity_over_relaxation_time_by_axis_1e18_per_ohm_m_s": {"best conducting": {"900 K": 0.003}, "second": {"900 K": 0.0024}, "third": {"900 K": 0.0018}}, "undoped_carriers_of_each_sign_per_cm3": {"900 K": 8.3e+16}, "fermi_level_above_the_conduction_band_bottom_eV": {"300 K": [-0.1, -0.04, 0.04, 0.18], "600 K": [-0.26, -0.14, -0.02, 0.15], "900 K": [-0.46, -0.28, -0.1, 0.11]}, "conductivity_mass_in_electron_masses": {"300 K": [1.5, 1.5, 1.6, 2.2], "600 K": [1.9, 1.9, 2.0, 2.3], "900 K": [2.2, 2.2, 2.3, 2.5]}, "seebeck_mass_in_electron_masses": {"300 K": [1.5, 1.5, 1.5, 2.9], "600 K": [2.0, 2.0, 2.1, 2.9], "900 K": [2.4, 2.4, 2.5, 2.7]}, "highest_power_factor_over_relaxation_time_1e10_W_per_m_K2_s": {"300 K": 8.4, "600 K": 25, "900 K": 37}, "doping_at_that_power_factor_per_cm3": {"300 K": 1e+21, "600 K": 1e+21, "900 K": 1e+21}, "seebeck_coefficient_at_that_power_factor_microvolt_per_K": {"300 K": -82, "600 K": -143, "900 K": -182}, "with_a_coefficient_of_at_least_100_microvolt_per_K": {"highest_power_factor_over_relaxation_time_1e10_W_per_m_K2_s": {"300 K": 5.4}, "doping_at_that_power_factor_per_cm3": {"300 K": 4e+20}, "seebeck_coefficient_at_that_power_factor_microvolt_per_K": {"300 K": -100}}, "gap_of_these_bands_eV": 1.34}, "ground_state": {"method": "r²SCAN", "program": "dft", "energy_above_hull_meV_per_atom": 0, "magnetic_order": "none"}, "notes_on_the_results": {"notes": ["The bands are r²SCAN's, corrected by a fit to HSE06's own levels at 39 k-points. Near the edges the fit misses a point that is left out of it by about 6 meV, on average.", "The bands have a gap of 1.34 eV, against a gap of 0.92 eV in r²SCAN with spin–orbit coupling.", "Within 0.3 eV of their bottom, the conduction bands have minima at Γ (one valley).", "The undoped crystal's own electrons and holes change the coefficient by 10 μV/K or more up to 10¹⁸ per cm³ at 900 K, and the second set's often at heavier doping and lower temperature too. Those values hang on the gap, and on giving electrons and holes the same relaxation time.", "The undoped values hang on the gap, and the coefficient above all on the assumption that electrons and holes have the same relaxation time. At 900 K the two sets disagree even in its sign, so the bands alone don't settle it. At 900 K they hold only for a perfect crystal, since a real one's defects can outnumber so few carriers. At 300 and 600 K the gap is too wide for the sums to give them.", "The highest power factor is sought among the dopings of 10¹⁷ to 10²¹ per cm³ that give the coefficient the carriers' own sign, and leave the Fermi level within 0.5 eV of the gap. At 300, 600 and 900 K it is still rising at one of those limits. At 300 K its coefficient is under 100 μV/K in size, so the carriers' own conduction of heat would leave a poor thermoelectric.", "The remaining notes are on the crystal's structure and ground state.", "Without spin–orbit coupling, a narrow gap in r²SCAN of a compound of Sb, Te, Hg or Tl can be too wide as well as too narrow."]}, "run_times": {"this_property": ["r²SCAN+SOC single point with band energies, 9 runs (12 atoms, 72 k-points): from 10 s (bands at 16 k-points) to 69 s (bands at 65 k-points) on 16 vCPUs, summing to 4.7 min.", "Gaussian-process model of a hybrid's correction to the bands, 3 runs: 1 to 2 s each on 4 vCPUs (Intel Xeon), summing to 5 s.", "HSE06+SOC single point with band energies, 4 runs (12 atoms, 20 k-points, light settings): from 1.9 min (bands at 6 k-points) to 2.8 min (bands at 9 k-points) on 32 vCPUs (Intel Xeon), summing to 9.2 min.", "BoltzTraP2, band interpolation and Boltzmann transport (12 atoms, 12 bands, 322 irreducible k-points): 4 s on 4 vCPUs (Intel Xeon).", "BoltzTraP2, band interpolation and search for valleys (12 atoms, 12 bands, 322 irreducible k-points): 2 s on 4 vCPUs (Intel Xeon).", "Together these used 6.1 vCPU-hours."]}}